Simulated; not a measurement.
{"material": "Ti₅Si₃ on Cd₂SeTe(001)", "family": "semiconductors under one contact", "design": {"semiconductor": "Cd2SeTe", "face": "(001)", "contact": "Ti5Si3"}, "name": "Ti₅Si₃ on Cd₂SeTe(001)", "semiconductor": "Cd2SeTe", "semiconductor_face": "(001)", "contact": "Ti5Si3", "contact_structure": "Mn₅Si₃ type", "contact_space_group": "P6_3/mcm", "spin": "none, so any magnetic order is left out", "terminating_element": null, "segregated_element": null, "method": "Periodic cells of alternating semiconductor and contact, each with two interfaces and its own orientation of the contact, which takes the strain. The learned potential PET-MAD chose each cell's endings and arrangement. Our DFT code then relaxed all but the semiconductor's middle in r²SCAN (PAW, 480 eV). A barrier joins r²SCAN's Fermi level to the bulk's HSE06 band edges through the electrostatic potential in that middle, with spin–orbit coupling in the valence edge. It and the interface energy are means of the cell's two interfaces. The interface energy is against the bulk semiconductor and the strained contact, whose strain energy is the learned potential's, at the chemical potentials given, which are in the middle of any range that is left free, and against the pure element for any added atoms. That with no reservoir has each cell at the potentials that favour it least, of those that the two crystals allow with the difference between the two mixed elements held as given. A relaxation has settled once its forces are under 0.12 eV/Å and the next step promises under 0.03 eV, or once they are under 0.35 eV/Å and two steps have gained under 0.03 eV.", "check_against_measurements": {"summary": "The calculated electron barriers were compared with 84 published values, for cleanly laid metals and a few silicides on 16 semiconductors, and their difference between two semiconductors under one contact was 0.42 eV off (root mean square), or 0.38 eV without two partly finished cases. Diamond, SiC, GaN and ZnO were then set aside, as their barriers had been 0.6 to 1.2 eV off in separate checks of changing the contact, and on the other eleven it was 0.30 eV off, against 0.58 eV for predicting none, with barriers that were 0.16 eV too low on average, and nearly 0.4 eV on ZnS, ZnTe and CdTe. The difference between two contacts on one III–V crystal was worse than predicting none, and so was that between two nitrides or other such compounds on Si or Ge. On Ge, counting a later comparison, six of the seven contacts that were calculated under 0.35 eV measure 0.49 to 0.60. The ordered alloys, InAs, GaSb, AlSb, AlP, BP, BAs, BeTe, CdSe, the polar faces of CdS, compound contacts on any of these but Si and Ge, hole barriers, interface energies and the effect of changing the face are unchecked.", "properties": {"electron barrier": {"bar": "missed, with an error in a change of 0.42 eV, against a bar of 0.40 and 1.50 for predicting no change, once two partly finished cases are counted", "least_change_taken_as_resolved": "0.45 eV"}}, "failed": {"a barrier's change between two contacts on one III–V crystal": "an error in a change of 0.22 eV, against a bar of 0.40 and 0.17 for predicting no change", "a barrier's change between two nitrides or other such compounds on Si or Ge": "an error in a change of 0.36 eV, against a bar of 0.40 and 0.26 for predicting no change"}}, "notes": ["with one cell, the barrier is that of the arrangement found, and another search could give a different one", "every interface is clean and at 0 K; the search lets the outer 3 to 4 Å of each crystal mix, which for a reactive metal can take up most or all of the contact, as that may be only 11 Å thick", "the search is short and can miss the lowest arrangement, and the barriers have no image lowering or band bending", "the k-mesh is shifted to leave out the zone's centre, so states at a band's very edge aren't sampled; a negative barrier means that the Fermi level lies in the band, and its size is rough", "VASP supplied the band edges' small steps from the k-mesh to the true extrema, and the spin–orbit shift", "the two mixed elements' chemical potentials differ as the energies of formation of CdSe and CdTe do, or as nearly as the contact allows", "Cd₂SeTe is an ordered crystal, which stands for the alloy with equal parts", "a parent compound's calculated gap is 0.2 to 0.4 eV too narrow, so this crystal's is probably narrower than the real alloy's"], "caution": "Some of these results are doubtful; see the notes after them.", "electron_barrier_eV": -0.15, "hole_barrier_eV": 1.24, "hse06_band_gap_eV": 1.1, "interface_energy_J_per_m2": null, "interface_energy_with_no_reservoir_J_per_m2": null, "values_are": "means over the cells", "cells_without_a_result": 0, "barrier_standard_error_eV": 0.14, "barrier_standard_error_is": "from the 0.14 eV by which such a contact's cells usually scatter", "chemical_potentials_against_the_elements_eV": {"Cd": -0.55, "Se": -0.95, "Te": -0.55, "Ti": -0.65, "Si": -1.08}, "cells": [{"contact_face": "(11-21)", "contact_strains_percent": [0.7, -1.3], "area_angstrom2": 81.0, "formula": "Cd32Se22Si24Te16Ti48", "electron_barrier_eV": -0.15, "hole_barrier_eV": 1.24, "interface_energy_J_per_m2": null, "depth_of_the_deepest_atom_whose_bonding_differs_from_the_bulks_angstrom": 3.4, "k_mesh": [4, 4, 1], "largest_force_eV_per_angstrom": 0.091, "relaxation_settled": true, "thickest_mixed_layer_angstrom": 1.0, "contact_atoms": 72, "contact_atoms_over_3.6_angstrom_from_the_semiconductors": 39, "structure_from_the_learned_potential": {"lattice_angstrom": [[9.0, 0.0, 0.0], [0.0, 9.002, 0.0], [3.052, -4.494, 40.321]], "species": ["Ti", "Ti", "Ti", "Ti", "Ti", "Ti", "Ti", "Si", "Si", "Si", "Ti", "Si", "Ti", "Si", "Si", "Ti", "Ti", "Ti", "Ti", "Ti", "Ti", "Ti", "Se", "Se", "Se", "Se", "Ti", "Se", "Cd", "Cd", "Cd", "Cd", "Te", "Te", "Te", "Te", "Cd", "Cd", "Cd", "Cd", "Se", "Se", "Se", "Se", "Cd", "Cd", "Cd", "Cd", "Te", "Te", "Te", "Te", "Cd", "Cd", "Cd", "Cd", "Se", "Se", "Se", "Se", "Cd", "Cd", "Cd", "Cd", "Te", "Te", "Te", "Te", "Cd", "Cd", "Cd", "Cd", "Se", "Se", "Se", "Se", "Cd", "Cd", "Cd", "Cd", "Te", "Te", "Te", "Te", "Cd", "Cd", "Cd", "Cd", "Ti", "Se", "Se", "Se", "Se", "Se", "Ti", "Ti", "Ti", "Ti", "Ti", "Ti", "Ti", "Si", "Si", "Si", "Ti", "Ti", "Si", "Si", "Si", "Ti", "Ti", "Ti", "Ti", "Ti", "Ti", "Ti", "Ti", "Si", "Si", "Si", "Ti", "Ti", "Si", "Si", "Si", "Ti", "Ti", "Ti", "Ti", "Ti", "Ti", "Ti", "Ti", "Si", "Si", "Si", "Ti", "Ti", "Si", "Si", "Si", "Ti"], "cartesian_positions_angstrom": [[5.193, 1.915, -18.749], [6.014, 7.893, -18.691], [2.972, 4.094, -18.664], [3.011, 8.636, -18.666], [9.03, 4.884, -18.629], [0.731, 1.868, -18.622], [9.052, 7.966, -17.85], [2.007, 6.297, -17.576], [7.31, 0.894, -17.524], [7.172, 6.043, -17.326], [4.569, 6.383, -17.189], [4.909, 3.809, -17.101], [7.464, 3.449, -17.084], [4.696, 9.099, -16.868], [1.126, 3.495, -16.725], [2.976, 1.874, -16.401], [6.696, 7.956, -15.722], [0.136, 5.618, -15.705], [2.616, 7.906, -15.668], [2.976, 4.928, -15.574], [8.815, 1.422, -15.525], [5.812, 1.925, -15.5], [0.188, 8.007, -15.124], [4.741, 6.571, -14.671], [7.741, 3.696, -14.47], [3.846, 2.97, -14.188], [1.31, 3.237, -14.124], [6.777, 0.505, -13.639], [2.877, 0.379, -13.197], [1.902, 6.127, -13.056], [6.324, 7.146, -12.223], [6.861, 2.386, -11.658], [0.541, 2.488, -11.188], [8.85, 6.83, -11.106], [3.992, 6.677, -10.865], [4.313, 2.095, -10.808], [0.124, 0.119, -9.45], [-0.003, 4.621, -9.307], [4.429, 4.435, -9.214], [4.526, 8.89, -9.102], [6.875, 9.002, -7.864], [6.743, 4.489, -7.856], [2.202, 0.003, -7.781], [2.177, 4.51, -7.767], [6.75, 6.751, -6.324], [6.75, 2.25, -6.324], [2.25, 6.751, -6.324], [2.25, 2.25, -6.324], [0.0, 6.751, -4.631], [0.0, 2.25, -4.631], [4.5, 6.751, -4.631], [4.5, 2.25, -4.631], [0.0, 0.0, -2.94], [0.0, 4.501, -2.94], [4.5, 0.0, -2.94], [4.5, 4.501, -2.94], [6.75, 9.002, -1.47], [6.75, 4.501, -1.47], [2.25, 0.0, -1.47], [2.25, 4.501, -1.47], [6.75, 6.751, 0.0], [6.75, 2.25, 0.0], [2.25, 6.751, 0.0], [2.25, 2.25, 0.0], [0.0, 6.751, 1.693], [0.0, 2.25, 1.693], [4.5, 6.751, 1.693], [4.5, 2.25, 1.693], [0.0, 0.0, 3.384], [0.0, 4.501, 3.384], [4.5, 0.0, 3.384], [4.5, 4.501, 3.384], [6.75, 9.002, 4.854], [6.75, 4.501, 4.854], [2.25, 0.0, 4.854], [2.25, 4.501, 4.854], [6.75, 6.751, 6.324], [6.75, 2.25, 6.324], [2.25, 6.751, 6.324], [2.25, 2.25, 6.324], [-0.033, 6.862, 8.112], [-0.013, 2.624, 7.94], [4.52, 6.404, 7.984], [4.512, 1.74, 8.105], [5.721, 4.132, 9.208], [8.934, 0.302, 9.489], [8.502, 4.678, 10.01], [4.327, 8.256, 10.051], [4.51, 1.962, 11.029], [1.784, 1.901, 11.136], [3.693, 4.307, 11.217], [7.143, 1.493, 11.453], [1.526, 7.294, 11.604], [6.041, 6.315, 11.943], [6.1, 3.84, 12.352], [0.032, 3.231, 12.531], [2.986, 0.221, 12.58], [8.395, 6.153, 12.671], [5.822, 8.596, 12.724], [3.589, 6.17, 12.805], [2.863, 3.181, 13.339], [4.805, 1.699, 13.694], [1.302, 5.033, 13.854], [1.004, 1.298, 14.082], [7.466, 1.717, 14.067], [1.432, 7.741, 14.151], [7.842, 8.126, 14.272], [7.613, 4.281, 14.476], [3.977, 7.882, 14.595], [5.942, 6.238, 14.811], [5.204, 3.327, 15.582], [5.944, 0.29, 15.592], [8.96, 6.263, 15.647], [2.953, 5.524, 15.66], [2.971, 1.074, 15.642], [0.736, 3.23, 15.712], [8.956, 0.276, 16.361], [1.9, 7.705, 16.712], [7.357, 2.21, 16.676], [7.038, 7.366, 17.0], [7.474, 4.777, 17.096], [4.473, 7.826, 17.156], [4.914, 5.249, 17.238], [4.614, 1.402, 17.566], [1.047, 4.917, 17.608], [3.012, 3.34, 17.909], [2.242, 0.363, 18.642], [0.016, 2.553, 18.636], [6.016, 3.332, 18.638], [2.993, 6.346, 18.66], [-0.002, 7.114, 18.652], [6.771, 0.307, 18.654], [6.004, 6.337, 19.387], [7.963, 4.748, 19.674], [4.402, 8.281, 19.724], [4.105, 4.439, 20.058], [4.55, 1.86, 20.154], [1.534, 4.897, 20.187], [1.984, 2.309, 20.286], [1.635, 7.465, 20.62], [7.117, 1.967, 20.579], [0.052, 0.392, 20.951]]}, "structure_relaxed_in_r2scan": {"lattice_angstrom": [[9.0, 0.0, 0.0], [0.0, 9.002, 0.0], [3.095, -4.458, 40.312]], "species": ["Ti", "Ti", "Ti", "Ti", "Ti", "Ti", "Ti", "Si", "Si", "Si", "Ti", "Si", "Ti", "Si", "Si", "Ti", "Ti", "Ti", "Ti", "Ti", "Ti", "Ti", "Se", "Se", "Se", "Se", "Ti", "Se", "Cd", "Cd", "Cd", "Cd", "Te", "Te", "Te", "Te", "Cd", "Cd", "Cd", "Cd", "Se", "Se", "Se", "Se", "Cd", "Cd", "Cd", "Cd", "Te", "Te", "Te", "Te", "Cd", "Cd", "Cd", "Cd", "Se", "Se", "Se", "Se", "Cd", "Cd", "Cd", "Cd", "Te", "Te", "Te", "Te", "Cd", "Cd", "Cd", "Cd", "Se", "Se", "Se", "Se", "Cd", "Cd", "Cd", "Cd", "Te", "Te", "Te", "Te", "Cd", "Cd", "Cd", "Cd", "Ti", "Se", "Se", "Se", "Se", "Se", "Ti", "Ti", "Ti", "Ti", "Ti", "Ti", "Ti", "Si", "Si", "Si", "Ti", "Ti", "Si", "Si", "Si", "Ti", "Ti", "Ti", "Ti", "Ti", "Ti", "Ti", "Ti", "Si", "Si", "Si", "Ti", "Ti", "Si", "Si", "Si", "Ti", "Ti", "Ti", "Ti", "Ti", "Ti", "Ti", "Ti", "Si", "Si", "Si", "Ti", "Ti", "Si", "Si", "Si", "Ti"], "cartesian_positions_angstrom": [[5.185, 1.9, -18.739], [5.983, 7.885, -18.68], [2.959, 4.092, -18.665], [2.993, 8.609, -18.671], [9.016, 4.853, -18.628], [0.725, 1.839, -18.639], [9.026, 7.93, -17.893], [1.995, 6.288, -17.598], [7.296, 0.869, -17.534], [7.157, 6.032, -17.335], [4.562, 6.379, -17.168], [4.909, 3.811, -17.114], [7.452, 3.448, -17.073], [4.681, 9.101, -16.861], [1.122, 3.456, -16.742], [3.008, 1.901, -16.425], [6.65, 7.965, -15.724], [0.153, 5.583, -15.76], [2.574, 7.93, -15.705], [2.972, 4.887, -15.592], [8.834, 1.393, -15.548], [5.787, 1.949, -15.482], [0.14, 7.951, -15.167], [4.672, 6.595, -14.641], [7.814, 3.661, -14.466], [3.842, 2.921, -14.137], [1.364, 3.185, -14.134], [6.875, 0.55, -13.662], [2.63, 0.347, -13.199], [1.857, 6.091, -13.141], [6.35, 7.175, -12.309], [6.87, 2.384, -11.652], [0.565, 2.444, -11.14], [8.865, 6.809, -11.096], [4.034, 6.744, -10.865], [4.327, 2.197, -10.743], [0.122, 0.098, -9.426], [0.025, 4.604, -9.304], [4.483, 4.521, -9.182], [4.548, 8.936, -9.115], [6.886, 9.005, -7.829], [6.786, 4.502, -7.81], [2.219, 0.002, -7.758], [2.204, 4.52, -7.744], [6.75, 6.751, -6.324], [6.75, 2.25, -6.324], [2.25, 6.751, -6.324], [2.25, 2.25, -6.324], [0.0, 6.751, -4.631], [0.0, 2.25, -4.631], [4.5, 6.751, -4.631], [4.5, 2.25, -4.631], [0.0, 0.0, -2.94], [0.0, 4.501, -2.94], [4.5, 0.0, -2.94], [4.5, 4.501, -2.94], [6.75, 9.002, -1.47], [6.75, 4.501, -1.47], [2.25, 0.0, -1.47], [2.25, 4.501, -1.47], [6.75, 6.751, 0.0], [6.75, 2.25, 0.0], [2.25, 6.751, 0.0], [2.25, 2.25, 0.0], [0.0, 6.751, 1.693], [0.0, 2.25, 1.693], [4.5, 6.751, 1.693], [4.5, 2.25, 1.693], [0.0, 0.0, 3.384], [0.0, 4.501, 3.384], [4.5, 0.0, 3.384], [4.5, 4.501, 3.384], [6.75, 9.002, 4.854], [6.75, 4.501, 4.854], [2.25, 0.0, 4.854], [2.25, 4.501, 4.854], [6.75, 6.751, 6.324], [6.75, 2.25, 6.324], [2.25, 6.751, 6.324], [2.25, 2.25, 6.324], [-0.034, 6.9, 8.112], [-0.015, 2.661, 7.928], [4.519, 6.402, 7.983], [4.507, 1.742, 8.039], [5.718, 4.113, 9.234], [8.963, 0.349, 9.526], [8.503, 4.711, 10.06], [4.305, 8.21, 10.105], [4.496, 1.93, 11.011], [1.818, 1.899, 11.045], [3.691, 4.288, 11.238], [7.088, 1.475, 11.43], [1.53, 7.271, 11.6], [6.031, 6.278, 11.996], [6.121, 3.808, 12.325], [0.033, 3.207, 12.518], [2.988, 0.2, 12.585], [8.41, 6.118, 12.695], [5.785, 8.58, 12.731], [3.57, 6.167, 12.798], [2.818, 3.144, 13.336], [4.805, 1.704, 13.683], [1.304, 5.008, 13.862], [0.997, 1.268, 14.075], [7.46, 1.709, 14.064], [1.426, 7.717, 14.138], [7.844, 8.124, 14.266], [7.615, 4.275, 14.477], [3.975, 7.864, 14.593], [5.935, 6.22, 14.838], [5.201, 3.319, 15.583], [5.941, 0.284, 15.572], [8.958, 6.248, 15.64], [2.96, 5.513, 15.66], [2.964, 1.046, 15.626], [0.733, 3.203, 15.705], [8.967, 0.28, 16.361], [1.913, 7.712, 16.708], [7.364, 2.202, 16.676], [7.05, 7.377, 16.991], [7.472, 4.785, 17.095], [4.489, 7.814, 17.153], [4.911, 5.238, 17.229], [4.615, 1.404, 17.549], [1.046, 4.902, 17.606], [3.022, 3.342, 17.923], [2.26, 0.354, 18.649], [0.02, 2.554, 18.638], [6.034, 3.329, 18.627], [2.995, 6.346, 18.655], [0.01, 7.115, 18.634], [6.779, 0.319, 18.636], [6.013, 6.338, 19.362], [7.983, 4.764, 19.666], [4.425, 8.282, 19.721], [4.128, 4.445, 20.055], [4.554, 1.871, 20.133], [1.559, 4.891, 20.172], [1.983, 2.3, 20.291], [1.648, 7.47, 20.61], [7.126, 1.966, 20.575], [0.06, 0.398, 20.948]]}}], "notes_on_the_results": {"why_null": "Values of interface_energy_J_per_m2 and interface_energy_with_no_reservoir_J_per_m2 that aren't known to be sound are left out.", "notes": ["in cell 1 the two interfaces together are rich in the semiconductor's anions, as the search could choose among a face's endings and add atoms; a real contact with fewer to draw on could have another barrier", "at electron barriers under 0.14 eV the Fermi level is inside r²SCAN's own conduction band, whose electrons may hold the barrier up", "the search could add or remove atoms at the chemical potentials given, as if from a reservoir", "along (001) this ordered alloy is a stack of pure planes, and the search tried only three of each face's four endings, so which parent compound's layer meets the contact, and a surplus of up to a plane, may come from that limit or from only a slight preference"]}, "run_times": ["structure search with the learned potential PET-MAD (142 atoms): 1,048 s on 16 vCPUs (AMD EPYC).", "r²SCAN relaxation in our DFT code (142 atoms): 163 s on 16 vCPUs (AMD EPYC).", "r²SCAN single point in our DFT code (142 atoms): 400 s on 60 vCPUs (AMD EPYC)."]}